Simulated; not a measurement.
{"material": "amorphous SiO₂/largely crystalline HfO₂ with an oxide layer of Be", "family": "dipole layers between amorphous silica and largely crystalline hafnia", "design": {"dopant": "Be", "codopant": null, "share": 50}, "added_cations_1e14_per_cm2": {"Be": 7.26}, "method": "Learned potentials made this structure. NEP89 quenched the two films, and PET-MAD relaxed them, and then, with every mass set to 25 u, melted the middle of the stack at 5000 K, held it at 3200 K for 4.5 ps, cooled it to 1400 K in 9 ps and then to 100 K, and relaxed it. r²SCAN at 500 eV (PAW, Γ point, dipole correction) then relaxed it for up to 12 steps, towards 0.12 eV/Å. Atoms tagged 0 stayed where the potentials put them, and those tagged 2 moved as one body. The undoped stacks' and crystalline oxides' values were calculated beforehand in the DFT code, with the same PAW files. A threshold shift is the vacuum step of a blank, which is the same stack with a layer of HfO₂, less this stack's.", "check_against_measurements": "This method missed its check: for six elements, differences between mean shifts were 0.32 V off, where 0.25 was allowed and predicting no change gives 0.44. That supports a large change's direction, and not its size. The other quantities are unchecked. No measured shift was compared for Be.", "limits": "There is no silicon channel, gate metal or fixed charge, and the layer was put at the interface by hand. The potentials have no explicit long-range electrostatics. PET-MAD's energies favour large dipoles more than r²SCAN's do, so it probably exaggerates differences between layers. The slab's free faces can set its gap. The melt's height is fixed by an assumed volume for each oxide, which the added thickness mostly repeats.", "note": "This is one small glass. Its step scatters from glass to glass by 0.6 to 1.2 V, depending on the layer, so only the mean of many is a prediction. A state's shares are as the DFT code divides it among the atoms, and another division would give other shares.", "zero_of_the_shifts": "The blank only adds HfO₂ to HfO₂, which should shift nothing, yet its vacuum step lies 0.26 ± 0.05 V from that of the stack with no layer, for an unknown cause. So the zero of these shifts is unsure by about that much, and those from the blank were mostly more negative than the measured ones.", "threshold_shift_of_all_cells_V": {"mean": 0.151, "standard_error": 0.078, "cells": 127, "mean_from_the_stack_with_no_layer": 0.411}, "r2SCAN": {"vacuum_step_hafnia_less_silica_eV": -1.481, "slab_gap_eV": 4.041, "highest_filled_state_shares": {"Si": 0.03, "O": 0.94, "Hf": 0.01, "Be": 0.02}, "lowest_empty_state_shares": {"Si": 0.01, "O": 0.4, "Hf": 0.59, "Be": 0.01}, "threshold_shift_V": -0.351, "largest_force_left_eV_per_angstrom": 0.077, "dopants": {"Be": {"effective_coordination_number": 3.19, "oxygen_bond_angstrom": 1.58, "share_of_its_oxygens_on_Si": 0.33, "share_of_its_oxygens_on_Hf": 0.62}}, "Si_O_Si_bridges": 42, "oxygens_on_one_Si": 12, "O_O_bonds": 0}, "structure_from_the_learned_potentials": {"cell_angstrom": [10.5, 10.5, 28.0], "elements": "Si O O O O Si O Si O O O O O O O O Si O O O O Si Si O Si Si Si Si O O O O O O O O O Si O O O Si Si O O O Si O Si Si Si Si O O Si O O O O O O O Si Si O O Si Si O Si O O Hf O O O Hf O O Hf O Hf Hf Hf O O O Hf Hf Hf O O O O O O O O O O O Hf O Hf Hf O O O Hf Hf O Hf O Hf O O O O O Hf Hf O O O O O Hf O O O O Hf Hf O Hf O O O O O O O Hf Hf O O O Be O O O Be O Be Be Be Be O Be Be", "tags": "1111100110011010000000000111011101111111110010011001101101101011000000012121111111212112121212121221222211211111112122222122211122122111222212221111111111111111", "positions_angstrom": [[1.791, 8.619, 12.566], [5.362, 3.327, 10.645], [3.457, 0.486, 16.699], [2.534, 7.585, 11.504], [4.189, 0.067, 10.569], [8.188, 0.898, 6.965], [1.486, 5.811, 5.316], [2.805, 0.542, 11.202], [8.234, 0.811, 17.33], [5.612, 6.841, 7.313], [10.018, 4.666, 8.576], [8.009, 3.278, 10.081], [8.961, 1.75, 11.947], [2.063, 1.444, 7.936], [8.78, 9.1, 10.554], [3.98, 1.221, 5.988], [5.26, 0.381, 6.558], [0.76, 6.857, 7.632], [5.217, 0.581, 8.159], [10.128, 4.132, 6.069], [8.543, 2.496, 7.292], [6.962, 6.324, 8.111], [1.515, 7.2, 6.226], [6.756, 0.891, 6.153], [4.861, 9.972, 9.267], [2.169, 6.022, 11.27], [9.407, 2.572, 10.63], [4.497, 0.172, 15.4], [9.312, 0.175, 5.991], [2.957, 2.169, 11.327], [6.924, 5.111, 11.81], [3.325, 4.914, 11.065], [3.102, 7.544, 6.439], [0.201, 8.687, 12.286], [2.472, 10.104, 12.492], [2.208, 7.895, 13.999], [6.263, 9.396, 9.86], [8.987, 1.059, 13.433], [1.652, 0.071, 10.166], [10.265, 1.674, 9.511], [6.467, 5.382, 9.33], [4.162, 2.734, 14.372], [1.259, 4.335, 6.03], [4.125, 8.691, 8.574], [1.343, 5.912, 9.912], [7.865, 5.227, 7.246], [2.407, 1.551, 6.306], [9.151, 5.358, 13.06], [10.465, 4.536, 12.643], [0.943, 5.465, 8.453], [9.067, 4.085, 7.325], [7.751, 9.163, 9.303], [4.315, 1.143, 14.123], [0.387, 9.993, 7.855], [9.069, 8.851, 12.145], [8.014, 1.795, 14.55], [1.448, 0.438, 5.61], [7.582, 6.231, 15.088], [5.564, 3.251, 15.062], [7.754, 7.709, 8.544], [10.365, 3.769, 11.224], [8.077, 10.421, 8.31], [6.722, 4.251, 10.479], [3.963, 3.476, 11.454], [0.643, 8.482, 5.673], [5.111, 9.277, 6.234], [0.287, 9.986, 6.232], [4.492, 8.036, 7.117], [2.027, 2.975, 5.572], [0.948, 0.635, 8.857], [1.867, 4.512, 7.533], [10.45, 0.947, 14.04], [8.641, 9.655, 21.145], [6.007, 2.517, 18.197], [4.76, 9.648, 22.631], [3.614, 2.527, 18.961], [10.012, 1.069, 18.48], [6.985, 4.338, 16.877], [9.783, 4.625, 16.798], [2.486, 6.082, 17.331], [4.572, 6.568, 14.414], [5.039, 7.943, 18.613], [0.806, 0.893, 22.242], [2.213, 9.421, 17.235], [7.526, 0.906, 20.862], [1.041, 6.141, 18.853], [6.387, 6.462, 18.14], [6.058, 0.901, 22.256], [5.732, 5.31, 15.2], [3.398, 6.139, 21.151], [0.661, 9.722, 15.897], [1.951, 9.641, 22.67], [3.88, 6.075, 19.042], [4.76, 6.142, 22.633], [4.409, 5.051, 16.785], [1.953, 6.138, 22.67], [1.157, 7.671, 16.982], [7.206, 6.154, 22.684], [1.955, 2.64, 22.669], [8.302, 7.504, 12.664], [4.81, 4.398, 20.668], [0.808, 7.891, 22.247], [4.806, 0.896, 20.67], [0.807, 4.391, 22.246], [1.031, 3.589, 15.659], [5.781, 0.716, 16.27], [4.763, 2.65, 22.625], [1.736, 5.577, 15.47], [7.148, 2.213, 16.294], [10.306, 7.883, 18.616], [8.488, 10.031, 13.083], [4.824, 0.881, 18.398], [2.843, 2.942, 15.24], [10.493, 4.305, 18.692], [10.053, 0.905, 20.658], [0.322, 1.776, 16.583], [10.058, 7.9, 20.663], [4.81, 7.89, 20.673], [10.01, 9.654, 22.616], [6.057, 4.401, 22.258], [8.644, 6.154, 21.151], [0.853, 9.756, 18.626], [7.528, 7.902, 20.865], [7.206, 2.652, 22.678], [7.203, 9.652, 22.675], [6.184, 9.673, 18.408], [5.412, 4.547, 18.415], [3.629, 9.672, 18.997], [2.28, 0.891, 20.854], [10.012, 6.149, 22.624], [8.971, 2.771, 19.014], [8.642, 2.655, 21.147], [3.396, 9.642, 21.152], [8.854, 9.633, 19.045], [8.271, 5.992, 17.025], [8.987, 6.099, 18.987], [10.055, 4.403, 20.662], [2.284, 7.89, 20.861], [7.528, 4.408, 20.867], [2.28, 4.39, 20.856], [1.864, 4.092, 17.59], [10.014, 2.651, 22.618], [6.059, 7.898, 22.26], [3.396, 2.642, 21.148], [0.302, 3.601, 13.876], [9.147, 7.865, 16.957], [4.359, 9.179, 14.965], [2.247, 2.872, 18.445], [3.644, 7.858, 17.175], [10.241, 7.214, 14.693], [1.201, 5.64, 12.548], [1.204, 6.682, 14.475], [0.943, 2.46, 19.066], [10.418, 8.23, 15.88], [3.791, 7.862, 14.445], [7.677, 10.082, 18.136], [8.916, 6.684, 14.065], [4.195, 3.623, 13.042], [0.278, 0.637, 15.456], [8.008, 6.02, 12.245]]}, "structure_after_r2SCAN": {"cell_angstrom": [10.5, 10.5, 28.0], "elements": "Si O O O O Si O Si O O O O O O O O Si O O O O Si Si O Si Si Si Si O O O O O O O O O Si O O O Si Si O O O Si O Si Si Si Si O O Si O O O O O O O Si Si O O Si Si O Si O O Hf O O O Hf O O Hf O Hf Hf Hf O O O Hf Hf Hf O O O O O O O O O O O Hf O Hf Hf O O O Hf Hf O Hf O Hf O O O O O Hf Hf O O O O O Hf O O O O Hf Hf O Hf O O O O O O O Hf Hf O O O Be O O O Be O Be Be Be Be O Be Be", "tags": "1111100110011010000000000111011101111111110010011001101101101011000000012121111111212112121212121221222211211111112122222122211122122111222212221111111111111111", "positions_angstrom": [[1.972, 8.487, 12.508], [5.45, 3.258, 10.532], [3.87, 0.334, 16.624], [2.698, 7.5, 11.389], [4.195, 0.07, 10.558], [8.188, 0.898, 6.965], [1.486, 5.811, 5.316], [2.824, 0.513, 11.227], [8.69, 0.536, 17.21], [5.612, 6.841, 7.313], [10.018, 4.666, 8.576], [8.093, 3.241, 10.117], [9.177, 1.61, 11.887], [2.063, 1.444, 7.936], [8.84, 9.038, 10.526], [3.98, 1.221, 5.988], [5.26, 0.381, 6.558], [0.76, 6.857, 7.632], [5.217, 0.581, 8.159], [10.128, 4.132, 6.069], [8.543, 2.496, 7.292], [6.962, 6.324, 8.111], [1.515, 7.2, 6.226], [6.756, 0.891, 6.153], [4.861, 9.972, 9.267], [2.307, 5.94, 11.227], [9.498, 2.521, 10.598], [4.869, -0.015, 15.302], [9.312, 0.175, 5.991], [3.029, 2.133, 11.402], [7.004, 5.004, 11.859], [3.457, 4.827, 11.096], [3.102, 7.544, 6.439], [0.38, 8.522, 12.19], [2.582, 9.999, 12.477], [2.49, 7.674, 13.865], [6.277, 9.402, 9.862], [9.299, 0.887, 13.35], [1.64, 0.112, 10.198], [10.269, 1.668, 9.417], [6.55, 5.387, 9.371], [4.561, 2.509, 14.262], [1.259, 4.335, 6.03], [4.125, 8.691, 8.574], [1.431, 5.818, 9.908], [7.865, 5.227, 7.246], [2.407, 1.551, 6.306], [9.311, 5.154, 13.019], [10.652, 4.388, 12.592], [0.943, 5.465, 8.453], [9.067, 4.085, 7.325], [7.767, 9.157, 9.304], [4.748, 0.923, 13.992], [0.387, 9.993, 7.855], [9.246, 8.705, 12.078], [8.398, 1.655, 14.475], [1.448, 0.438, 5.61], [7.92, 6.07, 15.041], [5.94, 3.01, 14.984], [7.754, 7.709, 8.544], [10.519, 3.68, 11.153], [8.077, 10.421, 8.31], [6.796, 4.208, 10.478], [4.108, 3.384, 11.435], [0.643, 8.482, 5.673], [5.111, 9.277, 6.234], [0.287, 9.986, 6.232], [4.492, 8.036, 7.117], [2.027, 2.975, 5.572], [0.948, 0.635, 8.857], [1.867, 4.512, 7.533], [10.785, 0.725, 13.893], [9.199, 9.363, 21.015], [6.499, 2.222, 18.107], [5.318, 9.356, 22.501], [4.131, 2.307, 18.823], [10.515, 0.777, 18.323], [7.419, 4.07, 16.75], [10.226, 4.346, 16.679], [2.948, 5.805, 17.151], [4.922, 6.394, 14.346], [5.52, 7.656, 18.483], [1.364, 0.602, 22.112], [2.697, 9.151, 17.022], [8.084, 0.614, 20.732], [1.54, 5.866, 18.689], [6.866, 6.171, 18.04], [6.616, 0.609, 22.126], [6.106, 5.093, 15.042], [3.956, 5.847, 21.021], [1.071, 9.466, 15.736], [2.509, 9.349, 22.539], [4.374, 5.782, 18.914], [5.318, 5.851, 22.503], [4.849, 4.792, 16.649], [2.511, 5.847, 22.54], [1.623, 7.407, 16.801], [7.764, 5.863, 22.553], [2.514, 2.348, 22.539], [8.53, 7.338, 12.606], [5.368, 4.107, 20.538], [1.366, 7.6, 22.116], [5.364, 0.604, 20.54], [1.366, 4.1, 22.115], [1.403, 3.34, 15.513], [6.208, 0.43, 16.142], [5.321, 2.359, 22.494], [2.128, 5.312, 15.302], [7.573, 1.966, 16.235], [10.817, 7.605, 18.473], [8.722, 9.877, 13.057], [5.312, 0.585, 18.282], [3.196, 2.663, 15.061], [10.992, 4.013, 18.554], [10.611, 0.614, 20.528], [0.744, 1.506, 16.428], [10.616, 7.608, 20.532], [5.369, 7.599, 20.543], [10.569, 9.363, 22.486], [6.615, 4.109, 22.128], [9.202, 5.863, 21.021], [1.377, 9.475, 18.45], [8.086, 7.611, 20.735], [7.764, 2.36, 22.548], [7.761, 9.361, 22.545], [6.69, 9.376, 18.27], [5.848, 4.248, 18.29], [4.148, 9.386, 18.858], [2.838, 0.599, 20.724], [10.57, 5.858, 22.494], [9.488, 2.486, 18.884], [9.2, 2.364, 21.017], [3.954, 9.35, 21.022], [9.371, 9.353, 18.912], [8.7, 5.722, 16.944], [9.492, 5.804, 18.866], [10.613, 4.111, 20.532], [2.842, 7.598, 20.731], [8.086, 4.116, 20.737], [2.838, 4.099, 20.726], [2.331, 3.807, 17.422], [10.572, 2.359, 22.488], [6.617, 7.607, 22.13], [3.954, 2.351, 21.017], [0.564, 3.415, 13.767], [9.608, 7.586, 16.864], [4.505, 9.001, 14.923], [2.753, 2.588, 18.272], [4.109, 7.567, 17.066], [10.579, 6.946, 14.587], [1.36, 5.546, 12.532], [1.526, 6.381, 14.277], [1.462, 2.152, 18.9], [10.851, 7.957, 15.764], [4.071, 7.654, 14.322], [8.18, 9.786, 18.002], [9.209, 6.501, 14.014], [4.573, 3.472, 12.977], [0.669, 0.377, 15.298], [8.152, 5.862, 12.258]]}, "run_times": ["melt and quench of 2 cells with the learned potential PET-MAD, 64 runs (160 atoms): 2,552 to 5,423 s each on 4 vCPUs (AMD EPYC, Intel Xeon).", "r²SCAN relaxation, 127 runs (160 atoms): 100 to 763 s each on 16 vCPUs (AMD EPYC, Intel Xeon).", "HSE06 single point, 4 runs (160 atoms): 381 to 795 s each on 16 vCPUs (AMD EPYC, Intel Xeon)."]}